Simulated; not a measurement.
{"formula": "Ba2MnTeO6", "space_group": "Fm-3m", "property": "surface energy and band edges", "of": {"face": "(1 0 0)", "terminations": ["O, with 2 Ba at 0.11 Å beneath it as cut", "MnTeO4, with O at 1.94 Å beneath it as cut"]}, "method": {"name": "r²SCAN+U (U = 1.7 eV on Mn) on a slab", "program": "dft"}, "notes": ["The cut breaks 23.6 Ba–O (2.91 Å), 2.9 Mn–O (2.17 Å) and 2.9 Te–O (1.94 Å) bonds per nm², for the two new faces together.", "The slab's two sides differ, so its energy and stress are their means, and any pair of numbers is in the order of the terminations.", "With a U, the d or f electrons at a face may have several states, and no other was sought.", "The slab is bare and stoichiometric. A learned potential (PET-OMat) chose its cut.", "The values leave out spin–orbit coupling.", "The remaining notes are on the crystal's structure and ground state.", "In our tests on oxides of divalent Mn or Ni, the gap in r²SCAN with a U was mostly too narrow, by up to 1.8 eV.", "r²SCAN+U can choose the wrong magnetic order, or give one to a crystal that really has none."], "caution": "Some of these results are doubtful; see the notes after them.", "values": {"mean_surface_energy_J_per_m2": null, "ionisation_energy_eV": null, "electron_affinity_eV": null}, "structure": {"cell": {"a": 8.233}, "sites": [["Ba", "8c", 0.25, 0.25, 0.25], ["Mn", "4a", 0, 0, 0], ["Te", "4b", 0.5, 0.5, 0.5], ["O", "24e", 0.264, 0, 0]], "relaxed_in": "r²SCAN+U (U = 1.7 eV on Mn)", "starting_structure": "a measured one from the Crystallography Open Database", "slab": {"atoms": 60, "thickness_A": 24.7, "surface_cell": {"a": 5.82, "b": 5.82, "gamma": 90.0}}}, "ground_state": {"method": "r²SCAN+U", "program": "dft", "energy_above_hull_meV_per_atom": 0, "magnetic_order": "antiferromagnetic"}, "notes_on_the_results": {"notes": ["As cut, the slab has an electric field inside, from a polar cut or from charge that passes between its sides, and it wasn't relaxed. Another termination of this face needn't have one. Such a field tilts a slab's levels, and makes its energy depend on its thickness. So its figures are unreliable, and none is given as a value."], "on_the_method": {"known_error": "None applies, since it gives no value."}}, "run_times": {"this_property": ["The learned potential PET-OMat, first guess at the structure, which DFT may not use (20 atoms): 9 s on 4 vCPUs (AMD EPYC).", "The learned potential PET-OMat, screening and relaxations of candidate slabs, 4 runs: from 64 s (at most 96 atoms, 1 face) to 4.5 min (at most 200 atoms, 2 faces) on 16 vCPUs (AMD EPYC), summing to 10 min.", "r²SCAN+U relaxation in a fixed cell, 6 runs (spin-polarised, cell with vacuum): from 29 s (40 atoms, 9 k-points, 4 steps) to 2.5 min (100 atoms, 6 k-points, 5 steps) on 16 vCPUs (AMD EPYC), summing to 6.8 min.", "r²SCAN+U single point, 12 runs (spin-polarised): from 20 s (40 atoms, 9 k-points, cell with vacuum) to 2.1 min (60 atoms, 100 k-points, cell with vacuum) on 16 vCPUs (AMD EPYC), summing to 11 min.", "r²SCAN+U single point, 3 runs (20 atoms, spin-polarised): from 18 s to 29 s (both of those: 48 k-points) on 4 vCPUs (AMD EPYC), summing to 71 s.", "r²SCAN+U single point with band energies, 3 runs (spin-polarised, cell with vacuum): from 2.0 min (60 atoms, 12 k-points, bands at 22 k-points) to 6.6 min (100 atoms, 8 k-points, bands at 18 k-points) on 16 vCPUs (AMD EPYC), summing to 11 min.", "r²SCAN+U single point with band energies (20 atoms, 32 k-points, bands at 1 k-point, spin-polarised): 18 s on 4 vCPUs (AMD EPYC).", "HSE06 single point, 4 runs (spin-polarised): from 21 s (20 atoms, 32 k-points) to 3.6 min (60 atoms, 6 k-points, cell with vacuum) on 16 vCPUs (AMD EPYC), summing to 8.2 min.", "Together these used 13 vCPU-hours.", "These runs were for 4 cuts of its faces together."]}}